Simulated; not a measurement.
{"formula": "WO(P2O7)", "space_group": "C2/m", "property": "Seebeck coefficient against doping and temperature", "of": {"carriers": "holes"}, "method": {"name": "Boltzmann equation at a constant relaxation time, on r²SCAN's bands with spin–orbit coupling and without rVV10", "program": "The DFT code and BoltzTraP2 26.3.1"}, "notes": ["BoltzTraP2 interpolated the bands from 401 k-points that symmetry leaves distinct, and misses further points near the edges by about 1 meV.", "Each mass is that of one parabolic band with as many holes and the same conductivity or Seebeck coefficient.", "While one sign of carrier conducts, the coefficient depends on how the relaxation time changes with energy, and not on its length. The second set of values has scattering in proportion to the density of states, which in doped crystals missed measurements by more, nearly always falling short, and sometimes had the wrong sign.", "The highest power factor is sought among the dopings of 10¹⁷ to 10²¹ per cm³ that give the coefficient the carriers' own sign, and leave the Fermi level within 0.5 eV of the gap.", "Doping only moves the Fermi level in the static crystal's bands, which is crude at 10²¹ per cm³. Phonon drag and polarons are left out, and whether the crystal can be so doped or so heated isn't calculated.", "The remaining notes are on the crystal's structure and ground state.", "The gap in r²SCAN+rVV10 is typically 20 to 30% too narrow, by our tests."], "caution": "Some of these results are doubtful; see the notes after them.", "structure": {"cell": {"a": 15.392, "b": 5.148, "c": 6.901, "beta": 102.55}, "sites": [["W", "4i", 0.0996, 0, 0.2943], ["P", "4i", 0.3365, 0, 0.9531], ["P", "4i", 0.3406, 0, 0.3866], ["O", "4i", 0.0126, 0, 0.7554], ["O", "4i", 0.2424, 0, 0.3611], ["O", "4i", 0.24, 0, 0.8814], ["O", "4i", 0.3733, 0, 0.1872], ["O", "8j", 0.112, 0.2648, 0.1089], ["O", "8j", 0.1142, 0.2621, 0.5012]], "relaxed_in": "r²SCAN+rVV10", "starting_structure": "a calculated one from the Materials Project"}, "values": {"net_doping_per_cm3": [1e+18, 1e+19, 1e+20, 1e+21], "seebeck_coefficient_microvolt_per_K": {"300 K": [742, 544, 345, 136], "600 K": [766, 567, 368, 161], "900 K": [779, 581, 382, 177]}, "seebeck_coefficient_with_scattering_by_density_of_states_microvolt_per_K": {"300 K": [769, 571, 371, 161], "600 K": [780, 582, 382, 173], "900 K": [786, 587, 388, 180]}, "seebeck_coefficient_by_axis_microvolt_per_K": {"best conducting": {"300 K": [743, 545, 345, 137], "600 K": [766, 567, 368, 161], "900 K": [778, 580, 381, 176]}, "second": {"300 K": [700, 501, 302, 105], "600 K": [764, 566, 368, 174], "900 K": [807, 609, 411, 217]}, "third": {"300 K": [719, 521, 323, 130], "600 K": [777, 580, 381, 184], "900 K": [840, 646, 449, 260]}}, "conductivity_over_relaxation_time_1e18_per_ohm_m_s": {"300 K": [0.0035, 0.035, 0.35, 3.3], "600 K": [0.0029, 0.029, 0.28, 2.6], "900 K": [0.0023, 0.023, 0.23, 2.1]}, "conductivity_over_relaxation_time_by_axis_1e18_per_ohm_m_s": {"best conducting": {"300 K": [0.01, 0.1, 1.0, 9.7], "600 K": [0.0084, 0.084, 0.84, 7.8], "900 K": [0.0068, 0.068, 0.67, 6.2]}, "second": {"300 K": [0.00018, 0.0017, 0.017, 0.13], "600 K": [0.00012, 0.0012, 0.012, 0.1], "900 K": [0.0001, 0.001, 0.01, 0.095]}, "third": {"300 K": [5.2e-05, 0.00051, 0.005, 0.041], "600 K": [4e-05, 0.0004, 0.004, 0.037], "900 K": [3.8e-05, 0.00038, 0.0038, 0.037]}}, "fermi_level_below_the_valence_band_top_eV": {"300 K": [-0.18, -0.12, -0.06, 0.01], "600 K": [-0.39, -0.27, -0.15, -0.02], "900 K": [-0.61, -0.43, -0.25, -0.06]}, "conductivity_mass_in_electron_masses": {"300 K": [8.1, 8.1, 8.1, 8.6], "600 K": [9.8, 9.8, 9.9, 11], "900 K": [12, 12, 12, 13]}, "seebeck_mass_in_electron_masses": {"300 K": [6.9, 6.9, 6.7, 5.3], "600 K": [4.1, 4.1, 4.0, 3.4], "900 K": [3.0, 3.0, 3.0, 2.6]}, "highest_power_factor_over_relaxation_time_1e10_W_per_m_K2_s": {"300 K": 6.9, "600 K": 7.2, "900 K": 6.7}, "doping_at_that_power_factor_per_cm3": {"300 K": 6e+20, "600 K": 7e+20, "900 K": 8e+20}, "seebeck_coefficient_at_that_power_factor_microvolt_per_K": {"300 K": 191, "600 K": 197, "900 K": 198}, "gap_of_these_bands_eV": 2.52}, "ground_state": {"method": "r²SCAN+rVV10", "program": "dft", "energy_above_hull_meV_per_atom": 0, "magnetic_order": "none"}, "notes_on_the_results": {"notes": ["The holes are so heavy that they may hop rather than move in bands, which the calculation assumes.", "The bands have a gap of 2.52 eV, against a gap of 2.53 eV without spin–orbit coupling.", "Within 0.3 eV of their top, the valence bands have maxima at the zone-boundary point k = (0, 0, 0.5) (one valley) and at the zone-boundary point k = (0.5, 0.5, 0) (one valley, 0.28 eV lower). Here k is in the reciprocal axes of the conventional cell. Valleys with a barrier of under 15 meV between them count as one.", "The values without an axis are for grains of all orientations side by side. In so low a symmetry the axes are the conductivity's principal ones, which are found anew at each doping and temperature. It can conduct under 5% as well along the second and along the third as it does at best, so the coefficient there is of little use."], "on_the_method": {"known_error": "In our only tests with gaps over 1 eV in r²SCAN, on three oxides and TiCoSb, whose gaps reach 2.2 eV, it fell short of all 14 measured coefficients, typically by a third."}}, "run_times": {"this_property": ["r²SCAN single point (22 atoms, 48 k-points): 15 s on 4 vCPUs (AMD EPYC).", "r²SCAN single point (22 atoms, 144 k-points): 9 s on 16 vCPUs (AMD EPYC).", "r²SCAN single point with band energies, 2 runs (22 atoms, 48 k-points): 7 s (bands at 38 k-points) and 10 s (bands at 78 k-points) on 16 vCPUs (AMD EPYC).", "r²SCAN+SOC single point with band energies, 3 runs (22 atoms, 48 k-points): from 22 s (bands at 46 k-points) to 1.7 min (bands at 256 k-points) on 16 vCPUs (AMD EPYC), summing to 3.0 min.", "BoltzTraP2, band interpolation and Boltzmann transport (22 atoms, 11 bands, 401 irreducible k-points): 4 s on 4 vCPUs (AMD EPYC).", "BoltzTraP2, band interpolation and search for valleys (22 atoms, 11 bands, 401 irreducible k-points): 3 s on 4 vCPUs (AMD EPYC).", "Together these used 57 vCPU-minutes."]}}